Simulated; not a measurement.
{"formula": "CeCo9Ga4", "space_group": "I4/mcm", "property": "orbital make-up of the electronic states", "method": {"name": "r²SCAN, with Löwdin's projections of the states", "program": "our DFT code", "known_error": "In our tests on 61 crystals, our DFT code and VASP agreed within 0.05 eV on a centre and 1 point on a share nine times in ten, but another choice of orbitals often changes a share by 10 to 60% of itself, and typically moves a centre by 0.1 eV, or by 0.3 for an early metal's d and 0.7 for a metal's p."}, "notes": ["Our DFT code projects the states on free atoms' orbitals, made orthogonal by Löwdin's method, and our own script averages over energy, so counts and shares are approximate.", "A shell's centre is the mean energy of the middle 80% of its filled states, over all its element's atoms, and its marks are the means around their 10% and 90% points. Its count includes its share of the bonds, so a formally empty shell has one too.", "Energies are from the Fermi level, and states are counted down to −12 eV, or −17 for Ce 5d, Ga 4s and Ga 4p. A shell may have gaps between its marks, so its centre is a mean and needn't be a level. Weight in a distant band can pull a mark far out, and the centre too.", "Densities of states are of both spins, and are converged to about 5%, except beside narrow peaks and in dips. Those at the Fermi level are averaged over about 0.1 eV, so beside a steep edge they take in its tail.", "The rest of the states lies in shells that aren't named, such as most elements' outer s, or in no orbital, as between the atoms. Most metals' empty p shells aren't projected on, so their neighbours' counts and shares take in part of that weight.", "The d shell of Ce is wide enough to take in part of the neighbours' states, so its weight in the filled states and at the Fermi level can be too high.", "These states are calculated without spin–orbit coupling, which would split Ce 4f.", "The remaining notes are on the crystal's structure and ground state.", "r²SCAN leaves the 4f electron of trivalent Ce at the Fermi level, which can make an insulator a metal. A partly filled 4f shell has several states in r²SCAN, and a calculation can end in one that is up to 0.1 eV per atom above the lowest. r²SCAN puts the magnetic metals Cr, Fe and Co too low in energy beside many of their compounds, so one that has been made can seem unstable, most of all where that element is among its competing phases.", "r²SCAN can give a metal moments that are too large, or that the real one lacks, and can choose the wrong order."], "structure": {"cell": {"a": 8.035, "c": 11.568}, "sites": [["Ce", "4a", 0, 0, 0.25], ["Co", "4d", 0, 0.5, 0], ["Co", "16k", 0.0583, 0.1977, 0], ["Co", "16l", 0.1105, 0.6105, 0.3262], ["Ga", "16l", 0.183, 0.683, 0.1268]], "relaxed_in": "r²SCAN", "starting_structure": "a calculated one from the Materials Project"}, "values": {"filled_shells": {"Ce 5d": {"electrons_per_atom": 2.4, "centre_eV": -2.75, "lower_mark_eV": -6.9, "upper_mark_eV": -0.5}, "Ce 4f": {"electrons_per_atom": 1.1, "centre_eV": -0.61, "lower_mark_eV": -2.2, "upper_mark_eV": -0.1}, "Co 3d": {"electrons_per_atom": 7.8, "centre_eV": -2.64, "lower_mark_eV": -4.6, "upper_mark_eV": -0.8}, "Ga 4s": {"electrons_per_atom": 1.2, "centre_eV": -7.3, "lower_mark_eV": -9.6, "upper_mark_eV": -2.7}, "Ga 4p": {"electrons_per_atom": 2.5, "centre_eV": -3.66, "lower_mark_eV": -7.1, "upper_mark_eV": -0.8}}, "states_at_the_fermi_level_per_eV_per_atom": 1.01, "mean_states_per_eV_per_atom_in_ranges_from_the_fermi_level": {"−1.5 to 0 eV": 0.85, "−0.3 to 0 eV": 0.93, "0 to 0.3 eV": 1.28, "0 to 1.5 eV": 1.42}, "shares_at_the_fermi_level_percent": {"Co 3d": 61, "Ce 4f": 20, "Ga 4p": 10, "Ce 5d": 4, "Ga 4s": 1, "the rest": 5}, "states_at_the_fermi_level_per_eV_per_atom_of_its_element": {"Ce 5d": 0.52, "Ce 4f": 2.75, "Co 3d": 0.96, "Ga 4s": 0.033, "Ga 4p": 0.36}}, "ground_state": {"method": "r²SCAN", "program": "our DFT code", "energy_above_hull_meV_per_atom": 43, "magnetic_order": "ferrimagnetic"}, "notes_on_the_results": {"notes": ["Within 1.5 eV of the Fermi level the density of states, per eV and atom and averaged over about 0.1 eV, is highest (1.85) at +1.05 eV. It stays above half of that from −0.38 to +1.48 eV. Within 1.5 eV of the Fermi level it is lowest (0.70) at −1.20 eV."]}, "run_times": {"this_property": ["Our DFT code, r²SCAN single point with density of states (28 atoms, 6×6×6 k-mesh, 12×12×12 k-mesh for the density of states, spin-polarised): 5.3 min on 16 vCPUs (AMD EPYC)."]}}